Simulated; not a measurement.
{"material": "amorphous SiO₂/largely crystalline HfO₂ with an oxide layer of 75% Al and 25% Li", "family": "dipole layers between amorphous silica and largely crystalline hafnia", "design": {"dopant": "Al", "codopant": "Li", "share": 25}, "added_cations_1e14_per_cm2": {"Al": 5.44, "Li": 1.81}, "method": "Learned potentials made this structure. NEP89 quenched the two films, and PET-MAD relaxed them, and then, with every mass set to 25 u, melted the middle of the stack at 5000 K, held it at 3200 K for 4.5 ps, cooled it to 1400 K in 9 ps and then to 100 K, and relaxed it. r²SCAN at 500 eV (PAW, Γ point, dipole correction) then relaxed it for up to 12 steps, towards 0.12 eV/Å. Atoms tagged 0 stayed where the potentials put them, and those tagged 2 moved as one body. The undoped stacks' and crystalline oxides' values were calculated beforehand in the DFT code, with the same PAW files. A threshold shift is the vacuum step of a blank, which is the same stack with a layer of HfO₂, less this stack's.", "check_against_measurements": "This method missed its check: for six elements, differences between mean shifts were 0.32 V off, where 0.25 was allowed and predicting no change gives 0.44. That supports a large change's direction, and not its size. The other quantities are unchecked. Measured with Al alone, in other stacks: +40 mV for each 10¹⁴/cm² (Suarez-Segovia et al., IEEE Electron Device Letters), and +0.12 V for 0.56 nm of its oxide (Zheng et al., IEEE Transactions on Electron Devices, 2022). No measured shift was compared for Li.", "limits": "There is no silicon channel, gate metal or fixed charge, and the layer was put at the interface by hand. The potentials have no explicit long-range electrostatics. PET-MAD's energies favour large dipoles more than r²SCAN's do, so it probably exaggerates differences between layers. The slab's free faces can set its gap. The melt's height is fixed by an assumed volume for each oxide, which the added thickness mostly repeats.", "note": "This is one small glass. Its step scatters from glass to glass by 0.6 to 1.2 V, depending on the layer, so only the mean of many is a prediction. A state's shares are as the DFT code divides it among the atoms, and another division would give other shares.", "zero_of_the_shifts": "The blank only adds HfO₂ to HfO₂, which should shift nothing, yet its vacuum step lies 0.26 ± 0.05 V from that of the stack with no layer, for an unknown cause. So the zero of these shifts is unsure by about that much, and those from the blank were mostly more negative than the measured ones.", "threshold_shift_of_all_cells_V": {"mean": -0.305, "standard_error": 0.081, "cells": 128, "mean_from_the_stack_with_no_layer": -0.041}, "r2SCAN": {"vacuum_step_hafnia_less_silica_eV": -0.966, "slab_gap_eV": 3.598, "highest_filled_state_shares": {"Si": 0.04, "O": 0.93, "Hf": 0.0, "Al": 0.0, "Li": 0.02}, "lowest_empty_state_shares": {"Si": 0.01, "O": 0.39, "Hf": 0.6, "Al": 0.0, "Li": 0.0}, "threshold_shift_V": -0.65, "largest_force_left_eV_per_angstrom": 0.071, "dopants": {"Al": {"effective_coordination_number": 3.88, "oxygen_bond_angstrom": 1.776, "share_of_its_oxygens_on_Si": 0.53, "share_of_its_oxygens_on_Hf": 0.35}, "Li": {"effective_coordination_number": 3.61, "oxygen_bond_angstrom": 2.031, "share_of_its_oxygens_on_Si": 0.88, "share_of_its_oxygens_on_Hf": 0.0}}, "Si_O_Si_bridges": 39, "oxygens_on_one_Si": 18, "O_O_bonds": 0}, "structure_from_the_learned_potentials": {"cell_angstrom": [10.5, 10.5, 28.0], "elements": "Si O Si O O O O O O Si O O O O Si Si O Si O Si O O O O Si O Si Si O O Si O O Si Si Si O O O Si O Si O O O Si Si Si Si O O O O O O O O O O O Si Si O O Si O O Si O O O O Hf O O O O O O O O O O O Hf Hf Hf O Hf O O O O O Hf Hf O O Hf O Hf O O O Hf O O O O Hf Hf O O Hf O O O O Hf Hf O O Hf Hf O O Hf O O Hf O O O Hf Hf O O O Hf O Hf O Hf O Al O Al Li Li O Al O Al O O O O Al O O O Al", "tags": "111010101100101011100001100001100000100110101101111001101110001000011100111121222112111212221112212122221211222122212111211211122111122112212222111111111111111111", "positions_angstrom": [[4.99, 6.975, 15.721], [9.879, 1.339, 10.174], [2.035, 8.893, 12.811], [9.895, 1.526, 6.136], [5.069, 6.272, 14.273], [2.95, 8.216, 5.414], [3.574, 9.296, 12.793], [3.954, 6.67, 8.838], [10.163, 2.002, 12.762], [9.047, 1.445, 11.66], [7.539, 0.433, 5.367], [5.524, 9.154, 5.339], [1.594, 7.754, 11.702], [8.316, 4.594, 7.779], [6.836, 8.875, 10.729], [4.426, 3.384, 8.661], [3.27, 4.348, 14.423], [6.95, 5.295, 8.485], [1.84, 2.215, 10.56], [0.412, 2.685, 6.679], [1.203, 8.597, 7.325], [1.874, 0.763, 8.303], [1.94, 2.366, 6.262], [7.51, 5.36, 10.008], [8.385, 6.206, 11.081], [10.326, 4.081, 6.114], [7.068, 9.426, 5.809], [8.041, 10.284, 8.408], [0.317, 2.795, 8.308], [6.38, 6.763, 7.984], [0.845, 1.094, 13.476], [9.375, 7.399, 7.359], [2.1, 6.208, 6.908], [9.219, 7.242, 5.742], [4.06, 9.236, 6.068], [2.875, 1.327, 7.113], [2.569, 0.656, 16.944], [3.12, 4.274, 8.333], [8.546, 5.795, 5.416], [8.807, 5.699, 13.94], [7.965, 7.753, 10.888], [1.636, 7.568, 6.135], [6.008, 0.357, 14.09], [5.764, 4.244, 8.308], [7.722, 2.374, 11.33], [4.854, 4.594, 14.21], [8.265, 1.59, 6.244], [5.099, 7.725, 8.498], [0.746, 7.033, 10.533], [4.772, 3.147, 10.225], [7.509, 10.117, 9.904], [0.289, 7.352, 5.209], [3.415, 0.221, 6.069], [9.992, 6.108, 10.981], [5.557, 8.404, 9.885], [9.588, 9.929, 8.073], [8.028, 5.642, 12.531], [6.33, 9.239, 12.235], [8.611, 0.068, 12.409], [7.849, 1.303, 7.823], [10.303, 8.498, 8.122], [2.657, 5.803, 8.382], [1.582, 6.068, 9.548], [7.112, 9.356, 7.441], [8.732, 4.411, 6.235], [4.313, 8.902, 7.619], [8.168, 8.371, 5.207], [0.937, 1.704, 9.424], [1.166, 10.263, 12.611], [0.074, 8.216, 9.661], [4.19, 2.051, 7.759], [7.878, 3.098, 5.743], [4.041, 9.697, 17.367], [3.933, 6.231, 16.731], [9.679, 0.898, 17.096], [0.201, 0.632, 14.95], [0.753, 4.114, 22.792], [8.774, 7.264, 14.525], [4.254, 4.114, 22.792], [0.754, 9.363, 22.792], [9.506, 1.705, 20.783], [4.16, 2.916, 18.974], [4.757, 8.563, 15.826], [7.754, 9.362, 22.791], [8.258, 8.04, 16.426], [4.422, 4.279, 17.469], [6.202, 7.188, 18.765], [4.255, 9.363, 22.792], [2.636, 6.886, 18.401], [6.005, 9.68, 20.972], [6.003, 1.707, 20.783], [9.505, 9.68, 20.971], [4.393, 8.189, 18.632], [4.187, 0.412, 19.094], [0.449, 7.023, 15.184], [2.503, 8.212, 22.363], [4.251, 6.923, 22.73], [2.152, 8.697, 17.575], [9.505, 2.963, 22.365], [6.283, 3.39, 17.844], [4.255, 5.548, 21.262], [7.756, 4.113, 22.793], [7.757, 6.921, 22.733], [4.256, 1.673, 22.739], [0.225, 4.719, 17.519], [2.504, 4.432, 20.974], [7.457, 8.551, 18.158], [8.98, 3.55, 17.732], [9.505, 4.427, 20.97], [6.005, 2.962, 22.366], [9.505, 8.212, 22.363], [10.203, 8.545, 16.46], [0.754, 6.921, 22.736], [4.256, 0.301, 21.267], [2.499, 6.958, 20.778], [5.681, 0.557, 16.974], [0.755, 1.672, 22.738], [0.783, 0.479, 18.985], [7.536, 4.668, 16.801], [0.781, 10.18, 16.952], [2.506, 1.71, 20.784], [7.92, 2.001, 15.507], [9.552, 1.907, 18.77], [2.504, 2.964, 22.367], [1.036, 5.766, 19.069], [1.457, 6.074, 16.599], [2.461, 1.941, 18.613], [6.006, 4.43, 20.974], [6.005, 6.956, 20.78], [5.883, 1.663, 18.712], [7.766, 9.638, 15.254], [4.253, 5.641, 19.074], [7.743, 0.977, 19.132], [7.756, 0.298, 21.265], [0.754, 5.55, 21.262], [0.79, 3.081, 18.742], [6.475, 6.68, 16.542], [7.754, 1.671, 22.734], [0.756, 0.3, 21.266], [7.367, 5.619, 18.884], [7.757, 5.547, 21.263], [9.508, 6.955, 20.78], [6.004, 8.213, 22.362], [2.506, 9.684, 20.975], [4.912, 10.364, 12.771], [1.636, 8.253, 14.262], [5.887, 2.721, 11.615], [3.36, 2.266, 11.393], [8.743, 2.74, 9.25], [0.386, 3.316, 15.801], [6.801, 0.696, 15.621], [2.765, 3.314, 16.883], [2.111, 3.258, 15.136], [4.924, 1.278, 11.858], [8.069, 4.669, 14.902], [5.513, 3.868, 12.945], [9.24, 6.048, 16.87], [7.452, 9.932, 13.489], [2.1, 1.994, 13.91], [5.53, 4.218, 15.712], [10.432, 5.552, 13.952], [9.647, 1.975, 15.623]]}, "structure_after_r2SCAN": {"cell_angstrom": [10.5, 10.5, 28.0], "elements": "Si O Si O O O O O O Si O O O O Si Si O Si O Si O O O O Si O Si Si O O Si O O Si Si Si O O O Si O Si O O O Si Si Si Si O O O O O O O O O O O Si Si O O Si O O Si O O O O Hf O O O O O O O O O O O Hf Hf Hf O Hf O O O O O Hf Hf O O Hf O Hf O O O Hf O O O O Hf Hf O O Hf O O O O Hf Hf O O Hf Hf O O Hf O O Hf O O O Hf Hf O O O Hf O Hf O Hf O Al O Al Li Li O Al O Al O O O O Al O O O Al", "tags": "111010101100101011100001100001100000100110101101111001101110001000011100111121222112111212221112212122221211222122212111211211122111122112212222111111111111111111", "positions_angstrom": [[5.032, 6.765, 15.547], [9.908, 1.258, 10.12], [2.058, 8.779, 12.739], [9.895, 1.526, 6.136], [5.103, 6.072, 14.094], [2.95, 8.216, 5.414], [3.601, 9.162, 12.728], [3.954, 6.67, 8.838], [10.19, 1.885, 12.69], [9.073, 1.338, 11.588], [7.539, 0.433, 5.367], [5.524, 9.154, 5.339], [1.607, 7.608, 11.683], [8.316, 4.594, 7.779], [6.868, 8.81, 10.674], [4.426, 3.384, 8.661], [3.304, 4.169, 14.259], [6.943, 5.291, 8.458], [1.833, 2.207, 10.563], [0.412, 2.685, 6.679], [1.203, 8.597, 7.325], [1.874, 0.763, 8.303], [1.94, 2.366, 6.262], [7.475, 5.322, 9.98], [8.379, 6.148, 11.028], [10.326, 4.081, 6.114], [7.068, 9.426, 5.809], [8.041, 10.284, 8.408], [0.317, 2.795, 8.308], [6.374, 6.753, 7.937], [0.899, 0.948, 13.318], [9.375, 7.399, 7.359], [2.1, 6.208, 6.908], [9.219, 7.242, 5.742], [4.06, 9.236, 6.068], [2.875, 1.327, 7.113], [2.615, 0.428, 16.747], [3.12, 4.274, 8.333], [8.546, 5.795, 5.416], [8.866, 5.52, 13.828], [8.009, 7.7, 10.797], [1.636, 7.568, 6.135], [6.035, 0.235, 13.976], [5.764, 4.244, 8.308], [7.759, 2.268, 11.232], [4.889, 4.405, 14.062], [8.265, 1.59, 6.244], [5.098, 7.712, 8.471], [0.726, 6.966, 10.5], [4.782, 3.087, 10.202], [7.514, 10.09, 9.897], [0.289, 7.352, 5.209], [3.415, 0.221, 6.069], [9.979, 6.026, 10.916], [5.572, 8.377, 9.851], [9.588, 9.929, 8.073], [8.016, 5.554, 12.459], [6.36, 9.083, 12.19], [8.641, -0.048, 12.322], [7.849, 1.303, 7.823], [10.303, 8.498, 8.122], [2.657, 5.803, 8.382], [1.561, 6.017, 9.518], [7.112, 9.356, 7.441], [8.732, 4.411, 6.235], [4.313, 8.902, 7.619], [8.168, 8.371, 5.207], [0.948, 1.692, 9.412], [1.198, 10.134, 12.425], [0.083, 8.187, 9.658], [4.19, 2.051, 7.759], [7.878, 3.098, 5.743], [4.053, 9.454, 17.181], [3.993, 6.004, 16.561], [9.721, 0.673, 16.886], [0.263, 0.436, 14.771], [0.771, 3.811, 22.59], [8.838, 7.072, 14.429], [4.273, 3.811, 22.59], [0.772, 9.06, 22.59], [9.524, 1.402, 20.58], [4.191, 2.654, 18.787], [4.775, 8.347, 15.631], [7.773, 9.059, 22.589], [8.29, 7.829, 16.314], [4.456, 4.026, 17.295], [6.197, 6.934, 18.575], [4.274, 9.06, 22.59], [2.656, 6.643, 18.208], [6.024, 9.377, 20.77], [6.021, 1.404, 20.581], [9.524, 9.376, 20.769], [4.409, 7.944, 18.448], [4.204, 0.145, 18.91], [0.498, 6.848, 15.058], [2.522, 7.909, 22.161], [4.27, 6.62, 22.528], [2.186, 8.453, 17.373], [9.524, 2.66, 22.163], [6.315, 3.103, 17.643], [4.273, 5.245, 21.06], [7.775, 3.81, 22.591], [7.775, 6.618, 22.53], [4.274, 1.37, 22.537], [0.255, 4.479, 17.339], [2.523, 4.129, 20.772], [7.486, 8.291, 18.061], [9.019, 3.298, 17.545], [9.524, 4.124, 20.768], [6.023, 2.659, 22.164], [9.524, 7.909, 22.161], [10.225, 8.323, 16.346], [0.773, 6.618, 22.534], [4.274, -0.002, 21.064], [2.517, 6.655, 20.576], [5.694, 0.306, 16.808], [0.774, 1.369, 22.536], [0.805, 0.212, 18.779], [7.57, 4.427, 16.655], [0.824, 9.955, 16.729], [2.525, 1.407, 20.582], [7.966, 1.786, 15.33], [9.582, 1.644, 18.572], [2.523, 2.661, 22.165], [1.066, 5.5, 18.884], [1.502, 5.835, 16.425], [2.486, 1.691, 18.431], [6.024, 4.127, 20.772], [6.024, 6.653, 20.578], [5.908, 1.398, 18.526], [7.775, 9.433, 15.138], [4.255, 5.376, 18.888], [7.77, 0.715, 18.925], [7.774, -0.005, 21.063], [0.773, 5.246, 21.06], [0.817, 2.821, 18.555], [6.514, 6.492, 16.355], [7.773, 1.368, 22.532], [0.775, -0.003, 21.064], [7.35, 5.343, 18.667], [7.775, 5.244, 21.061], [9.526, 6.652, 20.578], [6.023, 7.91, 22.16], [2.524, 9.381, 20.773], [4.944, 10.22, 12.675], [1.629, 8.205, 14.212], [5.926, 2.55, 11.508], [3.411, 2.123, 11.311], [8.761, 2.73, 9.255], [0.428, 3.104, 15.603], [6.836, 0.504, 15.503], [2.786, 3.097, 16.71], [2.154, 3.076, 14.968], [4.993, 1.077, 11.676], [8.165, 4.454, 14.772], [5.572, 3.66, 12.835], [9.274, 5.834, 16.748], [7.486, 9.801, 13.396], [2.181, 1.8, 13.756], [5.574, 4.021, 15.549], [10.492, 5.395, 13.798], [9.688, 1.774, 15.433]]}, "run_times": ["melt and quench of 2 cells with the learned potential PET-MAD, 64 runs (162 atoms): 2,732 to 5,122 s each on 4 vCPUs (AMD EPYC, Intel Xeon).", "r²SCAN relaxation, 128 runs (162 atoms): 128 to 1,038 s each on 16 vCPUs (AMD EPYC, Intel Xeon).", "HSE06 single point, 4 runs (162 atoms): 562 to 957 s each on 16 vCPUs (AMD EPYC, Intel Xeon)."]}